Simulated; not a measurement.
{"formula": "YPt2Ge2", "space_group": "P4/nmm", "property": "surface energy and work function", "of": {"face": "(0 0 1)", "terminations": ["Y, with Pt at 1.25 Å beneath it as cut", "Ge, with 2 Pt at 1.33 Å beneath it as cut"]}, "method": {"name": "r²SCAN on a slab", "program": "dft", "known_error": "In our r²SCAN tests, work functions were 0.2 eV too low on average and up to 0.7 (37 faces of 16 crystals), and five elements' mean surface energies within 21% of measurement; compounds' are untested."}, "notes": ["The surface stress is rough: in our test on one face of a metal, it went from 0.8 to 1.9 N/m with the mesh and the thickness.", "The cut breaks 21.7 Y–Ge (3.25 Å), 21.7 Y–Pt (3.29 Å) and 5.4 Pt–Ge (2.42 Å) bonds per nm², for the two new faces together.", "The slab's two sides differ, so its energy and stress are their means, and any pair of numbers is in the order of the terminations.", "The slab is bare and stoichiometric. A learned potential (PET-OMat) chose its cut and starting positions, from which r²SCAN relaxed it, with its middle held. A reconstruction may have been missed, and no other thickness was tried.", "The values leave out spin–orbit coupling."], "structure": {"origin_choice": 2, "cell": {"a": 4.289, "c": 10.019}, "sites": [["Y", "2c", 0.25, 0.25, 0.2496], ["Pt", "2a", 0.75, 0.25, 0], ["Pt", "2c", 0.25, 0.25, 0.6258], ["Ge", "2b", 0.75, 0.25, 0.5], ["Ge", "2c", 0.25, 0.25, 0.8674]], "relaxed_in": "r²SCAN", "starting_structure": "a calculated one from the Open Quantum Materials Database", "slab": {"atoms": 20, "thickness_A": 20.0, "surface_cell": {"a": 4.29, "b": 4.29, "gamma": 90.0}}}, "values": {"mean_surface_energy_J_per_m2": 1.46, "work_function_eV": [2.99, 4.46], "mean_tensile_surface_stress_averaged_over_directions_N_per_m": 0.6, "outer_atoms_move_out_from_slab_middle_A": [{"Y": -0.34}, {"Ge": -0.13}]}, "ground_state": {"method": "r²SCAN", "program": "dft", "energy_above_hull_meV_per_atom": 16, "magnetic_order": "none"}, "notes_on_the_results": {"notes": ["Another cut of this face gives 1.55 J/m², as the mean of its two sides.", "The remaining notes are on the crystal's structure and ground state.", "The crystal lies 16 meV per atom above another structure of this formula, one built by analogy with a form of LaPt₂Ge₂, in space group P2_1/c."]}, "run_times": {"this_property": ["The learned potential PET-OMat, first guess at the structure, which DFT may not use (10 atoms): 9 s on 4 vCPUs (AMD EPYC).", "The learned potential PET-OMat, screening and relaxations of candidate slabs, 3 runs (at most 112 atoms): from 33 s (1 face) to 3.6 min (13 faces) on 16 vCPUs (AMD EPYC), summing to 4.9 min.", "r²SCAN relaxation in a fixed cell, 4 runs (cell with vacuum): from 31 s (20 atoms, 81 k-points, 5 steps) to 3.5 min (50 atoms, 24 k-points, 7 steps) on 16 vCPUs (Intel Xeon), summing to 5.5 min.", "r²SCAN single point, 7 runs: from 11 s (10 atoms, 1,183 k-points) to 2.0 min (50 atoms, 45 k-points, cell with vacuum) on 16 vCPUs, summing to 5.2 min.", "Together these used 4.2 vCPU-hours.", "These runs were for 4 cuts of its faces together."]}}